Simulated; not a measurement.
{"formula": "Mg2GeO4", "space_group": "Fd-3m", "property": "core-level shift in X-ray photoemission", "of": {"line": "Mg 2p", "reference": "magnesium, in space group 194"}, "method": {"name": "r²SCAN without spin–orbit coupling, with a core electron taken out of one atom in a supercell of 112 atoms, and the valence electrons relaxed (ΔSCF). Our own script subtracts the reference crystal's result", "program": "VASP 6.6.1, with our DFT code and pydefect 0.10.1 for a charged supercell's images", "known_error": "In our tests on 16 lines of oxides with a gap, 11 shifts were 0.4 to 1.5 eV above the measured ones, by 1.1 on average, and the others, which were Ti's and those of the narrow-gap Bi₂O₂Se, were up to 0.8 below them."}, "notes": ["The hole leaves the supercell charged. The screening part includes a correction of +0.63 eV for its periodic images, with the electrons' permittivity of 3.2 that our DFT code gives in r²SCAN.", "Where Mg is bonded to oxygen or fluorine, as here, its line is less sure than usual. In our tests on oxides, a second code's shifts differed from VASP's by 0.3 to 0.5 eV.", "Counted from the valence band's top, as the known error's measurements of such crystals are too, a shift tells as much of that top as of the atom's charge. Counted from the Fermi level, as most spectra are, the line would lie higher by up to that top's real distance from the conduction band. The top is r²SCAN's, whose error differs between kinds of state, so a small shift between two crystals with unlike tops may be the functional's.", "A positive shift is a higher binding energy than the reference's. The initial-state part is from the level's depth in the ground state, and the screening part is positive where the hole is screened less well than in the reference. Satellites, vibrations and surfaces are left out.", "The level's depth is from the crystal's own cell, and the screening part from two runs of the supercell with the same settings, with the hole and without. There the hole's atom is a species of its own, and the others may have softer PAW files.", "The reference was calculated at its measured structure.", "The remaining notes are on the crystal's structure and ground state.", "The measured crystal that matches it was made under high pressure, and may be only metastable at normal pressure.", "The gap in r²SCAN is typically 20 to 30% too narrow, by our tests."], "caution": "The crystal's structure or ground state is in some doubt; see the notes after the results.", "structure": {"origin_choice": 2, "cell": {"a": 8.248}, "sites": [["Mg", "16c", 0, 0, 0], ["Ge", "8b", 0.375, 0.375, 0.375], ["O", "32e", 0.2502, 0.2502, 0.2502]], "relaxed_in": "r²SCAN", "starting_structure": "a measured one from the Crystallography Open Database"}, "values": {"binding_energy_from_the_valence_band_top_eV": 47.41, "binding_energy_shift_eV": -2.09, "initial_state_part_eV": -4.41, "screening_part_eV": 2.31, "counted_from": "the valence band's top", "reference_counted_from": "the Fermi level"}, "ground_state": {"method": "r²SCAN", "program": "our DFT code", "energy_above_hull_meV_per_atom": 0, "magnetic_order": "none"}, "notes_on_the_results": {"notes": ["The remaining notes are on the crystal's structure and ground state.", "Learned potentials relaxed some other structures of this formula and put them higher, and DFT didn't calculate them, so one may still be lower."]}, "run_times": {"this_property": ["Our DFT code, r²SCAN DFPT permittivity and Born charges with their ground state (14 atoms, 4×4×4 k-mesh, 4×4×4 k-mesh for the field's response in a reduced basis): 2.2 min on 4 vCPUs (Intel Xeon).", "pydefect, image-charge correction: 2 s on 4 vCPUs (AMD EPYC).", "Its runs, timed or not, include those on its reference."]}}